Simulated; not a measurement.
{"formula": "Bi4MnFe3O12", "space_group": "P1", "property": "Bader charges", "method": {"name": "r²SCAN+U (U = 1.7 eV on Mn and 2.5 eV on Fe), with Bader's analysis of the density", "program": "our DFT code", "known_error": "In our tests on over 100 crystals, our DFT code's and VASP's mean charges of an element differed by 0.01 e in the median, and by about 0.3 e at most, in perchlorates, where our DFT code's match a calculation with all the electrons."}, "notes": ["A Bader charge is not an oxidation state: in a salt it's usually smaller, and in an alloy it also counts how the atoms share the space.", "Our own script averages the atoms' charges, and gives any maximum of the density on a bond between two like atoms of a non-metal or metalloid to those atoms.", "The values leave out spin–orbit coupling.", "The remaining notes are on the crystal's structure and ground state.", "In our tests on oxides, the gap in r²SCAN with a U missed measured ones by 0.5 eV on average, and was about as often too wide as too narrow.", "r²SCAN+U can choose the wrong magnetic order, or give one to a crystal that really has none."], "values": {"mean_charges_e": {"Bi": 1.94, "Mn": 1.83, "Fe": 1.89, "O": -1.27}, "mean_basin_volumes_Å3": {"Bi": 17.8, "Mn": 7.9, "Fe": 7.7, "O": 12.4}}, "structure": {"cell": {"a": 5.581, "b": 5.659, "c": 9.569, "alpha": 88.4, "beta": 73.52, "gamma": 60.9}, "sites": [["Bi", "1a", 0, 0, 0], ["Bi", "1a", -0.0013, 0.5124, 0.5019], ["Bi", "1a", 0.493, 0.2612, 0.7545], ["Bi", "1a", 0.5125, 0.7364, 0.2539], ["Mn", "1a", 0.8534, 0.0782, 0.3575], ["Fe", "1a", 0.3383, 0.323, 0.1134], ["Fe", "1a", 0.3346, 0.8403, 0.6125], ["Fe", "1a", 0.8312, 0.5876, 0.8629], ["O", "1a", 0.1218, 0.1301, 0.1957], ["O", "1a", 0.1501, -0.006, 0.4564], ["O", "1a", 0.1334, 0.6456, 0.7004], ["O", "1a", 0.1419, 0.1674, 0.7569], ["O", "1a", 0.144, 0.4839, 0.9661], ["O", "1a", 0.1613, 0.6285, 0.2645], ["O", "1a", 0.635, 0.4996, 0.4475], ["O", "1a", 0.6292, 0.6253, 0.7205], ["O", "1a", 0.6328, 0.9674, 0.9528], ["O", "1a", 0.6514, 0.0895, 0.2212], ["O", "1a", 0.6609, 0.9516, 0.5115], ["O", "1a", 0.6519, 0.4238, 0.0093]], "relaxed_in": "r²SCAN+U (U = 1.7 eV on Mn and 2.5 eV on Fe)", "starting_structure": "a calculated one from the Materials Project"}, "ground_state": {"method": "r²SCAN+U", "program": "our DFT code", "energy_above_hull_meV_per_atom": 17, "magnetic_order": "ferrimagnetic"}, "run_times": {"this_property": ["Our DFT code, r²SCAN+U single point with Bader charges (20 atoms, 168 k-points, spin-polarised): 98 s on 16 vCPUs (AMD EPYC)."]}}